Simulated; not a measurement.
{"formula": "VPdAu", "space_group": "C2/c", "property": "plasma frequency and Fermi velocity", "method": {"name": "r²SCAN", "program": "The DFT code and BoltzTraP2 26.3.1", "known_error": "In our tests on 28 metals, its plasma frequencies missed the measured ones by 13% in the median and were mostly too high, most of all in the magnets Fe and FeSn, at 1.7 and 2.6 times the measured."}, "notes": ["BoltzTraP2 interpolated the bands from 4456 irreducible k-points. The sums over the Fermi surface are at 300 K, without spin–orbit coupling, averaged over magnetic domains. The plasma frequency is Drude's, unscreened. All electrons are taken to have one mean free path λ, which isn't calculated. Correlations that make electrons heavier are left out.", "These are the figures of the magnetic order that is given, and can change much with that order.", "The remaining notes are on the crystal's structure and ground state.", "r²SCAN can give a metal moments that are too large, or that the real one lacks, and can choose the wrong order.", "r²SCAN's large moments on V made several metals' volumes over 5% too large in our tests."], "caution": "The crystal's structure or ground state is in some doubt; see the notes after the results.", "structure": {"cell": {"a": 4.841, "b": 8.324, "c": 4.921, "beta": 109.76}, "sites": [["V", "4e", 0, 0.0908, 0.25], ["Pd", "4e", 0, 0.4224, 0.25], ["Au", "4e", 0, 0.7579, 0.25]], "relaxed_in": "r²SCAN", "starting_structure": "a calculated one from the Alexandria database"}, "values": {"plasma_frequency_eV": 2.2, "rms_fermi_velocity_1e5_m_per_s": 2.38, "resistivity_times_mean_free_path_1e-16_ohm_m2": 26.3, "lowest_plasma_frequency_eV": 1.94, "highest_plasma_frequency_eV": 2.63, "resistivity_times_mean_free_path_along_best_axis_1e-16_ohm_m2": 19.3, "resistivity_times_mean_free_path_along_worst_axis_1e-16_ohm_m2": 32.5}, "ground_state": {"method": "r²SCAN", "program": "dft", "energy_above_hull_meV_per_atom": 57, "magnetic_order": "antiferromagnetic"}, "notes_on_the_results": {"notes": ["The plasma frequency is 2.63 eV at 2° from [101], 1.95 along [10−1] and 1.94 along b, with a root mean square of 2.20. On their own k-mesh, these sums have 0.51 states per eV and atom at the Fermi level.", "The resistivity times λ is 19.3 × 10⁻¹⁶ Ω m² at 3° from [101], 31.9 along b and 32.5 at 2° from [10−1], with a harmonic mean of 26.3.", "The remaining notes are on the crystal's structure and ground state.", "The crystal lies 57 meV per atom above another structure of this formula, one from Alexandria in space group C2/c too but with its atoms arranged differently.", "A non-collinear magnetic order, of which none was calculated, is likely to be lower.", "In its magnetic order, a distortion strains the crystal by up to 0.3% and shifts atoms by up to 0.02 Å, which is averaged out in the structure that is given."]}, "run_times": {"this_property": ["r²SCAN single point with band energies, 19 runs (12 atoms, 486 k-points, spin-polarised): from 27 s (bands at 212 k-points) to 2.9 min (bands at 392 k-points) on 16 vCPUs, summing to 29 min.", "BoltzTraP2, band interpolation and Boltzmann transport, 3 runs (12 atoms, 20 bands): from 4 s (212 irreducible k-points) to 15 s (1,568 irreducible k-points) on 4 vCPUs (AMD EPYC), summing to 24 s.", "BoltzTraP2, band interpolation and Boltzmann transport (12 atoms, 20 bands, 4,456 irreducible k-points): 42 s on 32 vCPUs (AMD EPYC).", "Together these used 8.2 vCPU-hours."]}}